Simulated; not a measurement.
{"formula": "Pb2Se5", "space_group": "P1", "property": "Pockels effect", "method": {"name": "r²SCAN perturbation theory for χ⁽²⁾, the Raman tensors and the Born charges, and r²SCAN+rVV10 finite displacements for the vibrations at Γ, in a clamped cell at 0 K and at low optical frequency", "program": "The DFT code, with our own scripts for combining those by Veithen, Gonze and Ghosez's formula", "known_error": "The error of these figures isn't known, since our tests against measurement counted no such run."}, "notes": ["A direction in square brackets is a lattice vector's.", "If spin–orbit coupling, which this response leaves out, makes the real gap narrower than r²SCAN's is without it, the electrons' response is probably larger, and if it closes or inverts the gap these values don't hold.", "Where a cation has a lone pair, as Pb, Bi and Sn can, r²SCAN can greatly overstate the polar distortion, as it did in PbTiO₃ and Sn₂P₂S₆.", "The remaining notes are on the crystal's structure and ground state.", "The ground state's two gaps alone don't show whether spin–orbit coupling has inverted the bands.", "Without spin–orbit coupling, the gap in r²SCAN+rVV10 of a compound of Pb, Bi or Po can be far wider than the real one, as it is in PbTe and Bi₂Te₃."], "caution": "Some of these results are doubtful; see the notes after them.", "structure": {"cell": {"a": 5.412, "b": 6.06, "c": 6.213, "alpha": 95.35, "beta": 94.67, "gamma": 106.42}, "sites": [["Pb", "1a", 0, 0, 0], ["Pb", "1a", 0.2205, 0.483, 0.4666], ["Se", "1a", -0.0156, -0.0627, 0.4948], ["Se", "1a", 0.1411, 0.5626, 0.99], ["Se", "1a", 0.5566, 0.5569, 0.8929], ["Se", "1a", 0.5732, 0.246, 0.2475], ["Se", "1a", 0.5778, 1.0054, 0.5402]], "relaxed_in": "r²SCAN+rVV10", "starting_structure": "a calculated one from the Alexandria database"}, "values": {"largest_r_pm_per_V": null, "largest_n3r_pm_per_V": null, "largest_n3r_over_the_permittivity_along_the_field_pm_per_V": null}, "ground_state": {"method": "r²SCAN+rVV10", "program": "dft", "energy_above_hull_meV_per_atom": 88, "magnetic_order": "none"}, "notes_on_the_results": {"notes": ["This run failed a check, so its figures are only in these notes, as calculated, and aren't given as values. In r²SCAN+rVV10 the gap is only 0.27 eV, under our limit of 0.3 eV, below which a response of third order may be far off. In r²SCAN+rVV10 the least direct gap is only 0.57 eV, under our limit of 0.7 eV, below which a response of third order depends strongly on the gap, and may not be converged.", "The electrons' response keeps r²SCAN's own gap, which is about 0.6 eV on its k-mesh, though a mesh can miss the band edges. The cell is clamped, as above its acoustic resonances, so the part that a piezoelectric strain adds is left out.", "r in pm/V, with its electrons' and its ions' parts in brackets, and x along a and y in the plane of a and b: r₁₁ = +19.1 (+7.14, +12.0), r₂₂ = −13.3 (+2.10, −15.4), r₃₃ = +8.81 (+1.05, +7.76), r₃₂ = −8.72 (−0.32, −8.41), r₄₂ = +7.62 (+3.32, +4.30), r₄₃ = −5.25 (−0.85, −4.40), and the other independent entries are smaller.", "The largest coefficient for any polarisation of the light and direction of the field is 22.3 pm/V, for light polarised along [0 1 −1] and a field at θ = 59° from z and φ = −82° from x. The clamped permittivity along that field is 55.0.", "Of that coefficient, taken as positive, the electrons give +3.45 pm/V and the ions +18.8. The ions' largest parts come from the vibrations at 85 cm⁻¹ (+5.22 pm/V, with its kinetic energy 71% on Se and 29% on Pb), 65 cm⁻¹ (+3.60 pm/V, with 72% on Se and 28% on Pb) and 94 cm⁻¹ (+2.93 pm/V, with 87% on Se and 13% on Pb).", "The electrons' refractive index n at low frequency is 3.360 for light polarised at θ = 44° from z and φ = 92° from x; 3.755 at θ = 55° from z and φ = −132° from x; 4.193 at θ = 67° from z and φ = −25° from x (x lies along a, and z is normal to a and b). A field E changes the refractive index n by −n³rE/2.", "The product n³r reaches 1371 pm/V, for light polarised at θ = 48° from z and φ = −69° from x, and a field at θ = 57° from z and φ = −83° from x. There n is 3.987 and r is 21.6 pm/V, of which the electrons give +3.36 pm/V and the ions +18.3. The ions' largest parts come from the vibrations at 85 cm⁻¹ (+5.15 pm/V, with its kinetic energy 71% on Se and 29% on Pb) and 65 cm⁻¹ (+3.52 pm/V, with 72% on Se and 28% on Pb).", "The ratio of n³r to the clamped permittivity along the field reaches 28.4 pm/V, for light polarised at θ = 86° from z and φ = −178° from x, and a field at θ = 85° from z and φ = −165° from x. There n is 4.010, the clamped permittivity is 43.7, and r is 19.3 pm/V, of which the electrons give +7.33 pm/V and the ions +12.0. The ions' largest parts come from the vibrations at 46 cm⁻¹ (+5.72 pm/V, with its kinetic energy 54% on Se and 46% on Pb) and 235 cm⁻¹ (+1.32 pm/V, with 100% on Se).", "The remaining notes are on the crystal's structure and ground state.", "The crystal's relaxation moved far from the starting structure."]}, "run_times": {"this_property": ["r²SCAN DFPT Raman tensors and χ⁽²⁾ with their ground state (7 atoms, 80 k-points, 392-point k-mesh for the density and further k-points of its own for the field's response): 35 min on 16 vCPUs (AMD EPYC).", "r²SCAN+rVV10 finite-difference Γ-point phonons with their ground state, 2 runs (7 atoms): 4.2 min (210 k-points) and 17 min (840 k-points) on 16 vCPUs (AMD EPYC).", "r²SCAN DFPT permittivity and Born charges with their ground state (7 atoms, 210 k-points, 441-point k-mesh for the density and further k-points of its own for the field's response): 3.1 min on 16 vCPUs (AMD EPYC).", "Together these used 16 vCPU-hours."]}}